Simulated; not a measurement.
{"title": "The residual resistivity of Mo5Si3 (W5Si3 type) with a long-range order of 0.76", "composition, at.%": {"Si": 37.5, "Mo": 62.5}, "the perfect crystal": "Mo5Si3 (W5Si3 type), I4/mcm (140)", "series": ["The residual resistivity of Mo5Si3 (W5Si3 type) as it loses its order", "The residual resistivity of silicides with a long-range order of about 0.75"], "method": "The Kubo–Greenwood formula, summed by our own script on the levels and velocities of plane-wave PAW DFT in VASP 6.6.1, in r²SCAN, PBEsol and LDA, all on structures that PBEsol relaxed at 400 eV on 2×2×2 k-points. Each method has one self-consistent run on each cell, on 8 other inequivalent k-points, at 400 eV, with a Gaussian smearing of 0.1 eV and the PBE PAW datasets Si and Mo. The runs have no spin, and no moments were tried. A periodic cell conducts perfectly by itself, so each one's conductivity, as a mean over directions, was summed with an added scattering rate η of 0.1 to 0.5 eV (a Lorentzian's half width), and fitted to 1/(ρ + aη) + cη. The result is the cells' mean ρ, and the extrapolation is our own. The atoms are at rest, so it leaves out phonons, as well as grain boundaries, surfaces, spin–orbit coupling and localisation beyond the cell.", "structures found by": "Three supercells of different shapes each had 72 Si and 120 Mo sites. In each, 11 random atoms of each element swapped places. The long-range order is 1 less the shares of each element's sites that hold the other, so that 0 is random. Each cell was shaken and relaxed on the learned potential PET-MAD, and PBEsol then relaxed its atoms and its cell. The disorder is frozen in, and wasn't annealed. We didn't calculate whether the crystal would hold so much, or would hold it in this form, so a real film may instead have other defects, clusters or a second phase.", "our tests": "We compared about 680 of our results with about 3 defects for each 100 sites, in PBEsol, with the dilute limit by another method and program, which they needn't match exactly. In hosts with ample carriers, about 530 defects with no spin gave a median of 0.99 times that limit, with four fifths between 0.78 and 1.22 times, and all between 0.3 and 2.5. Another 70 weak scatterers, whose limit is under 5 µΩ·cm, gave 0.8 to 2.3 times, and 34 that were run with spin 0.2 to 1.9. In semimetals and other hosts with few carriers, 46 gave 0.1 to 3.3 times. That leaves out the cases that we call unresolved and ten whose guests lay in another place, and no larger amount was compared. The functionals share these errors, so their spread is no bound on them.", "lab check": "This method narrowly passed its lab check on crystals. r²SCAN (or PBEsol, for three with moments) was off by a factor of 1.32 on average, where our limit for passing is 1.35, against the measured residual resistivities of 21 crystals with 2 to 26% of vacancies or solutes. It gave 0.6 to 1.3 times the measured value, but 3.5 times for one nitride whose perfect crystal is unstable. It put in the right order all ten pairs that differ only in amount, and whose measured values differ by over 20%. None had interstitials or exchanged atoms, and none was of NiAl, TiN, Ru, Mo, Rh or Ir.", "results": {"r²SCAN": {"the residual resistivity, in µΩ·cm": 141, "the same from each cell alone, µΩ·cm": [147, 138, 139], "the same from η of 0.2 to 0.6 eV, µΩ·cm": 141, "the same for the perfect crystal, which should give zero, µΩ·cm": 18.8, "states at the Fermi level, per eV and atom": 0.6, "the perfect crystal's states there": 0.48, "energy over the perfect crystal, eV per atom": 0.188}, "PBEsol": {"the residual resistivity, in µΩ·cm": 136, "the same from each cell alone, µΩ·cm": [141, 133, 132], "the same from η of 0.2 to 0.6 eV, µΩ·cm": 135, "the same for the perfect crystal, which should give zero, µΩ·cm": 21.4, "states at the Fermi level, per eV and atom": 0.65, "the perfect crystal's states there": 0.54, "energy over the perfect crystal, eV per atom": 0.176}, "LDA": {"the residual resistivity, in µΩ·cm": 134, "the same from each cell alone, µΩ·cm": [140, 132, 131], "the same from η of 0.2 to 0.6 eV, µΩ·cm": 134, "the same for the perfect crystal, which should give zero, µΩ·cm": 21.4, "states at the Fermi level, per eV and atom": 0.65, "the perfect crystal's states there": 0.54, "energy over the perfect crystal, eV per atom": 0.176}}, "the methods' range, as % of their mean": 5, "the relaxed cells, in PBEsol": {"density, g/cm³": 8.2, "the perfect crystal's density, g/cm³": 8.35, "swelling over the perfect crystal with as many sites, % by volume (unsure by 0.5 points or more)": 1.8, "the largest principal strain of any cell against the perfect crystal, at equal volumes, % (unsure by up to 2 points)": 1.0, "rms move of the atoms from their sites, Å": 0.17, "shortest and typical distance from an atom of the first element to the nearest of the second, Å": {"Si–Si": [2.33, 2.49], "Si–Mo": [2.39, 2.51], "Mo–Mo": [2.38, 2.63]}}, "the first cell": {"vectors, Å": [[-9.669, -9.655, -0.017], [-9.703, 9.689, -0.017], [-0.026, 0.0, -14.635]], "atoms, Å": [["Si", -3.06, -1.62, -9.82], ["Si", -11.3, 3.29, -9.97], ["Si", -3.29, 1.72, -12.05], ["Si", -14.52, 4.72, -8.54], ["Si", -14.62, 4.77, -10.94], ["Si", -5.52, -2.24, -9.72], ["Si", -9.29, 5.22, -11.08], ["Si", -8.11, 3.21, -7.53], ["Si", -7.92, 6.51, -9.45], ["Si", -6.51, 1.66, -9.79], ["Si", -9.69, 0.05, -6.11], ["Si", -9.69, 0.12, -8.59], ["Si", -11.95, 4.21, -7.39], ["Si", -12.87, -1.65, -9.79], ["Si", -11.31, -6.41, -9.76], ["Si", -12.92, 1.7, -12.21], ["Si", -4.89, 4.82, -8.54], ["Si", -14.49, -4.8, -11.02], ["Si", -11.26, 3.18, -4.75], ["Si", -3.25, 1.63, -7.33], ["Si", -11.33, 6.56, -7.2], ["Si", -14.54, 4.86, -3.7], ["Si", -14.51, 4.79, -6.13], ["Si", -16.17, -1.66, -7.34], ["Si", -8.07, -3.06, -9.75], ["Si", -16.18, 1.72, -9.73], ["Si", -19.36, 0.04, -6.14], ["Si", -19.36, 0.06, -8.57], ["Si", -7.43, -5.4, -9.74], ["Si", -6.44, -1.75, -2.46], ["Si", -8.05, 6.51, -4.88], ["Si", -6.47, 1.7, -4.79], ["Si", -9.69, -0.02, -3.68], ["Si", -7.41, 4.15, -4.94], ["Si", -12.86, -1.69, -5.01], ["Si", -11.3, -6.47, -4.89], ["Si", -12.88, 1.71, -7.32], ["Si", -4.91, 4.78, -6.08], ["Si", -3.18, -1.71, -14.63], ["Si", -11.38, 3.23, -0.18], ["Si", -3.16, 1.57, -2.67], ["Si", -11.31, 6.49, -2.44], ["Si", -4.91, -4.82, -13.36], ["Si", -8.05, -6.52, -2.51], ["Si", -16.11, -1.53, -2.56], ["Si", -8.01, -3.15, -5.17], ["Si", -16.2, 1.68, -4.97], ["Si", -19.34, 0.05, -1.24], ["Si", -19.37, 0.03, -3.68], ["Si", -8.05, 3.23, -12.33], ["Si", -6.56, -1.61, -12.24], ["Si", -8.04, 6.43, -14.54], ["Si", -6.55, 1.62, -0.03], ["Si", -9.74, 0.08, -11.03], ["Si", -9.74, 0.03, -13.42], ["Si", -2.55, 0.68, -0.12], ["Si", -10.39, 2.63, -12.29], ["Si", -10.24, 5.14, -13.34], ["Si", -12.7, -1.61, -14.62], ["Si", -11.28, -6.5, -0.05], ["Si", -12.86, 1.7, -2.41], ["Si", -11.36, -3.24, -2.59], ["Si", -14.5, -4.81, -13.47], ["Si", -4.85, 4.83, -1.21], ["Si", -7.31, -4.22, -2.48], ["Si", -10.26, -2.52, -14.63], ["Si", -15.11, -2.25, -0.08], ["Si", -8.09, -6.48, -12.23], ["Si", -16.15, -1.56, -12.11], ["Si", -7.95, -3.26, -14.4], ["Si", -16.16, 1.62, -0.04], ["Si", -9.67, -9.62, -13.48], ["Mo", -11.43, 6.86, -11.96], ["Mo", -7.56, -0.63, -9.79], ["Mo", -6.94, 5.57, -12.22], ["Mo", -4.3, -2.69, -11.95], ["Mo", -10.26, 7.37, -9.61], ["Mo", -8.87, 7.51, -12.32], ["Mo", -2.33, -0.48, -12.48], ["Mo", -12.41, 5.5, -9.64], ["Mo", -4.87, 0.0, -10.97], ["Mo", -6.59, -1.76, -7.36], ["Mo", -2.21, 0.79, -9.75], ["Mo", -9.04, 2.24, -10.01], ["Mo", -5.61, 2.66, -7.36], ["Mo", -4.15, 2.71, -9.76], ["Mo", -7.02, 4.17, -9.86], ["Mo", -7.52, 0.79, -7.34], ["Mo", -10.44, 2.21, -7.34], ["Mo", -4.83, 0.01, -8.54], ["Mo", -9.72, 4.84, -8.68], ["Mo", -11.42, -3.06, -12.25], ["Mo", -17.17, -0.68, -9.78], ["Mo", -7.04, -4.19, -12.03], ["Mo", -13.93, -2.64, -12.37], ["Mo", -10.41, -2.08, -9.78], ["Mo", -8.99, -2.13, -12.23], ["Mo", -11.92, -0.58, -12.17], ["Mo", -12.41, -4.12, -9.79], ["Mo", -15.22, -2.64, -9.77], ["Mo", -9.71, -4.78, -10.98], ["Mo", -14.52, 0.04, -10.97], ["Mo", -3.09, -1.78, -4.97], ["Mo", -7.5, -0.7, -4.89], ["Mo", -7.02, 5.49, -7.25], ["Mo", -4.14, -2.72, -7.44], ["Mo", -10.34, 7.51, -4.85], ["Mo", -8.97, 7.52, -7.24], ["Mo", -2.17, -0.67, -7.34], ["Mo", -12.36, 5.41, -5.02], ["Mo", -5.52, -2.72, -4.93], ["Mo", -9.66, 4.82, -6.1], ["Mo", -4.88, 0.0, -6.11], ["Mo", -7.96, -6.59, -7.34], ["Mo", -12.37, -5.57, -7.33], ["Mo", -11.88, 0.79, -9.74], ["Mo", -8.97, -7.47, -9.82], ["Mo", -15.18, 2.62, -7.3], ["Mo", -13.79, 2.64, -9.81], ["Mo", -17.16, 0.64, -7.34], ["Mo", -10.46, -7.47, -7.36], ["Mo", -14.51, 0.01, -8.56], ["Mo", -9.73, -4.74, -8.54], ["Mo", -7.83, 3.16, -2.42], ["Mo", -9.88, -0.32, -1.2], ["Mo", -12.36, 4.16, -2.42], ["Mo", -2.13, 0.7, -4.94], ["Mo", -8.94, 2.16, -4.87], ["Mo", -5.38, 2.48, -2.3], ["Mo", -4.12, 2.62, -4.94], ["Mo", -7.51, 0.62, -2.43], ["Mo", -10.36, 2.18, -2.46], ["Mo", -4.85, -0.06, -3.71], ["Mo", -9.68, 4.88, -3.59], ["Mo", -11.48, -3.08, -7.32], ["Mo", -5.29, 4.59, -3.64], ["Mo", -17.19, -0.7, -4.88], ["Mo", -6.97, -4.23, -7.43], ["Mo", -13.91, -2.67, -7.33], ["Mo", -10.38, -2.17, -4.92], ["Mo", -9.06, -2.1, -7.37], ["Mo", -11.88, -0.6, -7.35], ["Mo", -12.41, -4.19, -4.84], ["Mo", -15.25, -2.61, -4.9], ["Mo", -9.7, -4.83, -6.16], ["Mo", -14.52, 0.0, -6.11], ["Mo", -5.08, -4.7, -1.25], ["Mo", -7.53, -0.8, -14.65], ["Mo", -7.12, 5.72, -2.3], ["Mo", -4.06, -2.66, -2.48], ["Mo", -10.4, 7.53, -14.65], ["Mo", -8.94, 7.53, -2.4], ["Mo", -2.13, -0.65, -2.35], ["Mo", -12.43, 5.53, -14.62], ["Mo", -5.52, -2.58, -14.51], ["Mo", -9.68, 4.84, -1.07], ["Mo", -4.83, -0.06, -1.23], ["Mo", -12.33, -5.65, -2.45], ["Mo", -11.87, 0.75, -4.91], ["Mo", -8.98, -7.52, -4.91], ["Mo", -15.27, 2.62, -2.52], ["Mo", -13.8, 2.66, -4.87], ["Mo", -7.0, -5.47, -4.83], ["Mo", -17.18, 0.74, -2.5], ["Mo", -10.39, -7.49, -2.44], ["Mo", -14.48, 0.04, -3.73], ["Mo", -9.65, -4.82, -3.75], ["Mo", -12.46, 4.16, -12.2], ["Mo", -9.1, 2.17, -14.56], ["Mo", -5.59, 2.67, -12.2], ["Mo", -4.12, 2.65, -14.57], ["Mo", -7.01, 4.14, -14.56], ["Mo", -7.5, 0.75, -12.25], ["Mo", -4.87, 0.03, -13.43], ["Mo", -17.15, -0.75, -0.05], ["Mo", -13.84, -2.66, -2.36], ["Mo", -8.93, -2.24, -2.48], ["Mo", -11.96, -0.69, -2.57], ["Mo", -12.29, -4.13, -0.05], ["Mo", -9.64, -4.79, -1.25], ["Mo", -14.49, 0.05, -1.26], ["Mo", -9.91, 9.46, -11.03], ["Mo", -12.33, -5.56, -12.25], ["Mo", -11.93, 0.77, -14.61], ["Mo", -8.93, -7.52, -0.04], ["Mo", -15.28, 2.66, -12.25], ["Mo", -13.84, 2.73, -0.02], ["Mo", -7.05, -5.58, -0.04], ["Mo", -17.21, 0.75, -12.18], ["Mo", -10.45, -7.46, -12.23], ["Mo", -14.54, 0.03, -13.44], ["Mo", -9.7, -4.85, -13.4]]}, "notes_on_the_results": {"doubts": ["The perfect crystal should give zero, but gives 19 µΩ·cm in r²SCAN, 21 µΩ·cm in PBEsol and 21 µΩ·cm in LDA, as the fit can take low transitions between a crystal's own bands for scattering. But these cells' spectrum in PBEsol is flat on average up to 0.3 eV, and each method's value is within 10% of what its lowest 0.05 eV gives with no fit, so the fit probably doesn't err so here."]}, "run_times": ["relaxations with the learned potential PET-MAD, and not DFT, 4 runs (192 atoms): 55 to 75 s each on 4 vCPUs (AMD EPYC).", "PBEsol relaxation, in VASP, 4 runs (192 atoms): 1,036 to 1,831 s each on 32 vCPUs (AMD EPYC).", "r²SCAN single point with optical matrix elements, in VASP, 6 runs (192 atoms): 1,430 to 2,783 s each on 32 vCPUs (AMD EPYC).", "PBEsol single point with optical matrix elements, in VASP, 6 runs (192 atoms): 1,063 to 2,402 s each on 32 vCPUs (AMD EPYC).", "LDA single point with optical matrix elements, in VASP, 6 runs (192 atoms): 1,166 to 1,801 s each on 32 vCPUs (AMD EPYC, Intel Xeon)."]}